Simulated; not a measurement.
{"formula": "Ni9PtGe2", "space_group": "P4/mmm", "property": "plasma frequency and Fermi velocity", "method": {"name": "r²SCAN", "program": "The DFT code and BoltzTraP2 26.3.1", "known_error": "In our tests on 28 metals, its plasma frequencies missed the measured ones by 13% in the median and were mostly too high, most of all in the magnets Fe and FeSn, at 1.7 and 2.6 times the measured."}, "notes": ["BoltzTraP2 interpolated the bands from 2356 irreducible k-points. The sums over the Fermi surface are at 300 K, without spin–orbit coupling. The plasma frequency is Drude's, unscreened. All electrons are taken to have one mean free path λ, which isn't calculated. Correlations that make electrons heavier are left out.", "These are the figures of the magnetic order that is given, and can change much with that order.", "The remaining notes are on the crystal's structure and ground state.", "r²SCAN can give a metal moments that are too large, or that the real one lacks, and can choose the wrong order."], "structure": {"cell": {"a": 3.578, "c": 10.628}, "sites": [["Ni", "1a", 0, 0, 0], ["Ni", "2e", 0, 0.5, 0.5], ["Ni", "2g", 0, 0, 0.3368], ["Ni", "4i", 0, 0.5, 0.1724], ["Pt", "1c", 0.5, 0.5, 0], ["Ge", "2h", 0.5, 0.5, 0.3355]], "relaxed_in": "r²SCAN", "starting_structure": "a calculated one from the Alexandria database"}, "values": {"plasma_frequency_eV": 3.34, "rms_fermi_velocity_1e5_m_per_s": 2.03, "resistivity_times_mean_free_path_1e-16_ohm_m2": 12.2, "lowest_plasma_frequency_eV": 2.98, "highest_plasma_frequency_eV": 3.51, "resistivity_times_mean_free_path_along_best_axis_1e-16_ohm_m2": 11.0, "resistivity_times_mean_free_path_along_worst_axis_1e-16_ohm_m2": 15.5, "spin_polarisation_of_current_percent": 36}, "ground_state": {"method": "r²SCAN", "program": "dft", "energy_above_hull_meV_per_atom": 43, "magnetic_order": "ferromagnetic"}, "notes_on_the_results": {"notes": ["The plasma frequency is 3.51 eV in the ab plane and 2.98 along c, with a root mean square of 3.34.", "The resistivity times λ is 11.0 × 10⁻¹⁶ Ω m² in the ab plane and 15.5 along c, with a harmonic mean of 12.2.", "The mean plasma frequency is 2.75 eV for the majority spin and 1.90 eV for the minority spin, which add in squares. In these sums the two spins have 0.15 and 1.03 states per eV and atom, with root-mean-square velocities of 4.71 and 1.23 × 10⁵ m/s. With one relaxation time, the current's spin polarisation is 36%, in favour of the majority spin."]}, "run_times": {"this_property": ["r²SCAN single point with band energies, 17 runs (12 atoms, 784 k-points, spin-polarised): from 18 s (bands at 337 k-points) to 58 s (bands at 315 k-points) on 16 vCPUs, summing to 9.3 min.", "BoltzTraP2, band interpolation and Boltzmann transport, 5 runs (12 atoms): from 7 s (23 bands, 60 irreducible k-points) to 48 s (24 bands, 2,356 irreducible k-points) on 4 vCPUs (Intel Xeon), summing to 89 s.", "Together these used 2.6 vCPU-hours."]}}